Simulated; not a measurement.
{"formula": "Ta4CSe5", "space_group": "C2/m", "property": "band gap", "method": {"name": "HSE06, without phonons or spin–orbit coupling, but for the values that name the coupling", "program": "dft", "known_error": "In our tests HSE06 closed several narrow gaps, of up to 0.3 eV, and an optical one of 0.75 eV. A zero can also be false where the real crystal has a lower symmetry."}, "notes": ["The calculation keeps the crystal's symmetry, so it could miss a gap that needs orbitals or charges to order, or atoms to pair."], "values": {"band_gap_eV": 0.0, "band_gap_with_spin_orbit_eV": 0.0}, "structure": {"cell": {"a": 16.051, "b": 3.448, "c": 7.19, "beta": 103.14}, "sites": [["Ta", "4i", 0.1338, 0, 0.0689], ["Ta", "4i", 0.4987, 0, 0.2012], ["C", "2a", 0, 0, 0], ["Se", "2c", 0, 0, 0.5], ["Se", "4i", 0.3306, 0, 0.1702], ["Se", "4i", 0.3383, 0, 0.6594]], "relaxed_in": "r²SCAN", "starting_structure": "a calculated one from the Alexandria database"}, "ground_state": {"method": "r²SCAN", "program": "dft", "energy_above_hull_meV_per_atom": 22, "band_gap_eV": 0.0, "band_gap_with_spin_orbit_eV": 0.0, "magnetic_order": "none"}, "notes_on_the_results": {"notes": ["When HSE06 is made self-consistent with spin–orbit coupling, there is still no gap."]}, "run_times": {"this_property": ["HSE06 single point with band energies (10 atoms, 96 k-points, bands at 8 k-points): 28 s on 16 vCPUs (AMD EPYC).", "HSE06 single point (10 atoms, 96 k-points): 24 s on 16 vCPUs (AMD EPYC).", "r²SCAN+SOC single point with band energies (10 atoms, 150 k-points, with a search for the band edges over many further k-points): 22 s on 16 vCPUs (AMD EPYC).", "HSE06+SOC single point with band energies (10 atoms, 96 k-points, bands at 2 k-points): 3.6 min on 32 vCPUs (AMD EPYC).", "Together these used 2.3 vCPU-hours."]}}